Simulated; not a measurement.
{"formula": "BaLaGaSe4", "space_group": "P2_1/m", "property": "band gap under pressure", "method": {"name": "r²SCAN+rVV10, from cells of slightly less and more volume with the shape and atoms relaxed, at 0 K", "program": "dft", "known_error": "In our tests of r²SCAN on nine mostly stiff crystals without moments, the gap's dE/d ln V was on average 1.0 eV from the measured one and its dE/dP 7 meV per GPa, though a soft crystal's error per GPa can be many times that."}, "notes": ["The remaining notes are on the crystal's structure and ground state.", "The gap in r²SCAN+rVV10 is typically 20 to 30% too narrow, by our tests."], "caution": "Some of these results are doubtful; see the notes after them.", "values": {"gap_slope_with_pressure_meV_per_GPa": -80.6, "gap_slope_with_log_volume_eV": 3.18, "least_direct_gap_slope_with_log_volume_eV": 3.37, "hydrostatic_bulk_modulus_GPa": 39.5}, "structure": {"cell": {"a": 6.893, "b": 6.963, "c": 8.813, "beta": 108.02}, "sites": [["Ba", "2e", 0.2458, 0.25, 0.437], ["La", "2e", 0.2677, 0.25, 0.9431], ["Ga", "2e", 0.7225, 0.25, 0.8134], ["Se", "2e", 0.915, 0.25, 0.631], ["Se", "2e", 0.9238, 0.25, 0.0869], ["Se", "4f", 0.4877, 0.5116, 0.7649]], "relaxed_in": "r²SCAN+rVV10", "starting_structure": "a calculated one from the Alexandria database"}, "ground_state": {"method": "r²SCAN+rVV10", "program": "dft", "energy_above_hull_meV_per_atom": 15, "band_gap_eV": 1.56, "magnetic_order": "none"}, "notes_on_the_results": {"notes": ["With 2% less and more volume (steps of 0.02 in ln V), and the shape and atoms relaxed, the pressure changes by +0.83 and −0.75 GPa, which is a bulk modulus of 39.5 GPa. Each 1% of volume changes a by 0.35%, b by 0.38% and c by 0.22%, and the angles too.", "The r²SCAN+rVV10 gap changes by −67 meV when squeezed and by +60 meV when stretched, so dE/d ln V is 3.18 eV and dE/dP is −80.6 meV per GPa.", "The least direct gap changes by −73 meV when squeezed and by +62 meV when stretched, so its dE/d ln V is 3.37 eV and its dE/dP is −85.4 meV per GPa.", "Its elastic constants didn't settle whether the structure is mechanically stable, and these results are for it with its symmetry kept."]}, "run_times": {"this_property": ["r²SCAN+rVV10 relaxation in a fixed cell, 9 runs (14 atoms, 96 k-points): from 19 s (3 steps) to 38 s (5 steps) on 16 vCPUs (AMD EPYC), summing to 3.9 min.", "r²SCAN+rVV10 single point with band energies, 3 runs (14 atoms, 24 k-points): from 11 s (bands at 51 k-points) to 16 s (bands at 58 k-points) on 16 vCPUs (AMD EPYC), summing to 40 s.", "Together these used 72 vCPU-minutes."]}}